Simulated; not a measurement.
{"formula": "ScV3O9", "space_group": "C2/c", "property": "infrared spectrum", "method": {"name": "r²SCAN, from the harmonic vibrations at Γ and the Born charges", "program": "dft", "known_error": "In our tests of r²SCAN on 200 measured infrared and Raman lines of 41 crystals, half of the frequencies were within 1.6% and nine in ten within 7%, soft ones worst, but no intensity was compared with a measurement."}, "notes": ["By symmetry, the optical modes are 16Ag + 17Bg, seen in Raman spectra alone; and 21Au + 21Bu, seen in infrared spectra alone.", "Only a few kinds of bond are examined in naming a mode's motion, so it may also stretch others.", "The lines are at their harmonic, transverse frequencies. Stability away from Γ wasn't calculated. Intensities are areas, averaged over directions and for a mole of the formula as it's written. A relative one has the largest as 100, and is null where symmetry forbids the line. Brackets give the direction of the field that is absorbed. Only the main shares of the kinetic energy are given.", "The remaining notes are on the crystal's structure and ground state.", "In our tests on thirteen oxides of pentavalent V, the gap in r²SCAN was from 13% narrower than the measured one to 30% wider, and more often wider."], "caution": "Some of these results are doubtful; see the notes after them.", "values": {"infrared_active_lines": 42, "strongest_line_cm-1": 825, "its_intensity_km_per_mol": 3525, "total_intensity_km_per_mol": 20456, "highest_polar_longitudinal_frequency_cm-1": 1045, "lines": [{"frequency_cm-1": 34, "symmetry": "Bu (⊥ b)", "relative_intensity": 0, "raman_active": false, "kinetic_energy": "O 82%"}, {"frequency_cm-1": 64, "symmetry": "Bg", "relative_intensity": null, "raman_active": true, "kinetic_energy": "O 59%, V 41%"}, {"frequency_cm-1": 65, "symmetry": "Bu (⊥ b)", "relative_intensity": 0, "raman_active": false, "kinetic_energy": "O 76%, V 21%"}, {"frequency_cm-1": 68, "symmetry": "Au (∥ b)", "relative_intensity": 0, "raman_active": false, "kinetic_energy": "O 93%"}, {"frequency_cm-1": 72, "symmetry": "Au (∥ b)", "relative_intensity": 0, "raman_active": false, "kinetic_energy": "O 74%, V 20%"}, {"frequency_cm-1": 86, "symmetry": "Au (∥ b)", "relative_intensity": 0, "raman_active": false, "kinetic_energy": "V 47%, O 46%"}, {"frequency_cm-1": 95, "symmetry": "Bu (⊥ b)", "relative_intensity": 0, "raman_active": false, "kinetic_energy": "O 62%, V 33%"}, {"frequency_cm-1": 111, "symmetry": "Bg", "relative_intensity": null, "raman_active": true, "kinetic_energy": "O 94%"}, {"frequency_cm-1": 121, "symmetry": "Bu (⊥ b)", "relative_intensity": 0, "raman_active": false, "kinetic_energy": "O 69%, V 17%"}, {"frequency_cm-1": 130, "symmetry": "Ag", "relative_intensity": null, "raman_active": true, "kinetic_energy": "O 62%, V 38%"}, {"frequency_cm-1": 131, "symmetry": "Bu (⊥ b)", "relative_intensity": 0, "raman_active": false, "kinetic_energy": "O 84%"}, {"frequency_cm-1": 138, "symmetry": "Au (∥ b)", "relative_intensity": 0, "raman_active": false, "kinetic_energy": "O 47%, Sc 28%, V 25%"}, {"frequency_cm-1": 148, "symmetry": "Bg", "relative_intensity": null, "raman_active": true, "kinetic_energy": "O 70%, V 30%"}, {"frequency_cm-1": 153, "symmetry": "Ag", "relative_intensity": null, "raman_active": true, "kinetic_energy": "O 84%, V 16%"}, {"frequency_cm-1": 161, "symmetry": "Bg", "relative_intensity": null, "raman_active": true, "kinetic_energy": "O 69%, V 31%"}, {"frequency_cm-1": 183, "symmetry": "Au (∥ b)", "relative_intensity": 0, "raman_active": false, "kinetic_energy": "O 60%, Sc 30%"}, {"frequency_cm-1": 184, "symmetry": "Ag", "relative_intensity": null, "raman_active": true, "kinetic_energy": "O 63%, V 37%"}, {"frequency_cm-1": 186, "symmetry": "Bg", "relative_intensity": null, "raman_active": true, "kinetic_energy": "O 68%, V 32%"}, {"frequency_cm-1": 186, "symmetry": "Bu (⊥ b)", "relative_intensity": 0, "raman_active": false, "kinetic_energy": "Sc 47%, O 40%"}, {"frequency_cm-1": 212, "symmetry": "Bu (⊥ b)", "relative_intensity": 4, "raman_active": false, "kinetic_energy": "O 66%, Sc 21%"}, {"frequency_cm-1": 213, "symmetry": "Au (∥ b)", "relative_intensity": 1, "raman_active": false, "kinetic_energy": "O 70%, Sc 21%"}, {"frequency_cm-1": 217, "symmetry": "Ag", "relative_intensity": null, "raman_active": true, "kinetic_energy": "O 82%, V 18%"}, {"frequency_cm-1": 236, "symmetry": "Bg", "relative_intensity": null, "raman_active": true, "kinetic_energy": "O 95%"}, {"frequency_cm-1": 240, "symmetry": "Au (∥ b)", "relative_intensity": 0, "raman_active": false, "kinetic_energy": "O 79%"}, {"frequency_cm-1": 244, "symmetry": "Bu (⊥ b)", "relative_intensity": 9, "raman_active": false, "kinetic_energy": "O 47%, Sc 36%, V 18%"}, {"frequency_cm-1": 248, "symmetry": "Ag", "relative_intensity": null, "raman_active": true, "kinetic_energy": "O 88%"}, {"frequency_cm-1": 249, "symmetry": "Au (∥ b)", "relative_intensity": 18, "raman_active": false, "kinetic_energy": "Sc 54%, O 37%"}, {"frequency_cm-1": 262, "symmetry": "Bg", "relative_intensity": null, "raman_active": true, "kinetic_energy": "O 78%, V 22%"}, {"frequency_cm-1": 264, "symmetry": "Au (∥ b)", "relative_intensity": 0, "raman_active": false, "kinetic_energy": "O 52%, Sc 41%"}, {"frequency_cm-1": 264, "symmetry": "Ag", "relative_intensity": null, "raman_active": true, "kinetic_energy": "O 83%, V 17%"}, {"frequency_cm-1": 265, "symmetry": "Bu (⊥ b)", "relative_intensity": 10, "raman_active": false, "kinetic_energy": "O 58%, Sc 24%, V 18%"}, {"frequency_cm-1": 278, "symmetry": "Ag", "relative_intensity": null, "raman_active": true, "kinetic_energy": "O 83%, V 17%"}, {"frequency_cm-1": 283, "symmetry": "Bu (⊥ b)", "relative_intensity": 27, "raman_active": false, "kinetic_energy": "Sc 49%, O 44%"}, {"frequency_cm-1": 287, "symmetry": "Bg", "relative_intensity": null, "raman_active": true, "kinetic_energy": "O 62%, V 38%"}, {"frequency_cm-1": 301, "symmetry": "Bg", "relative_intensity": null, "raman_active": true, "kinetic_energy": "O 85%"}, {"frequency_cm-1": 306, "symmetry": "Au (∥ b)", "relative_intensity": 0, "raman_active": false, "kinetic_energy": "O 81%"}, {"frequency_cm-1": 310, "symmetry": "Bu (⊥ b)", "relative_intensity": 0, "raman_active": false, "kinetic_energy": "O 84%"}, {"frequency_cm-1": 320, "symmetry": "Au (∥ b)", "relative_intensity": 3, "raman_active": false, "kinetic_energy": "O 90%"}, {"frequency_cm-1": 326, "symmetry": "Ag", "relative_intensity": null, "raman_active": true, "kinetic_energy": "O 98%"}, {"frequency_cm-1": 326, "symmetry": "Bg", "relative_intensity": null, "raman_active": true, "kinetic_energy": "O 74%, V 26%"}, {"frequency_cm-1": 329, "symmetry": "Bu (⊥ b)", "relative_intensity": 3, "raman_active": false, "kinetic_energy": "O 80%, V 16%"}, {"frequency_cm-1": 338, "symmetry": "Au (∥ b)", "relative_intensity": 7, "raman_active": false, "kinetic_energy": "O 84%"}, {"frequency_cm-1": 346, "symmetry": "Bu (⊥ b)", "relative_intensity": 3, "raman_active": false, "kinetic_energy": "O 69%, Sc 18%"}, {"frequency_cm-1": 355, "symmetry": "Au (∥ b)", "relative_intensity": 0, "raman_active": false, "kinetic_energy": "O 66%, Sc 20%"}, {"frequency_cm-1": 361, "symmetry": "Ag", "relative_intensity": null, "raman_active": true, "kinetic_energy": "O 84%, V 16%"}, {"frequency_cm-1": 362, "symmetry": "Bu (⊥ b)", "relative_intensity": 15, "raman_active": false, "kinetic_energy": "O 65%, V 19%, Sc 16%"}, {"frequency_cm-1": 365, "symmetry": "Au (∥ b)", "relative_intensity": 7, "raman_active": false, "kinetic_energy": "O 68%, Sc 23%"}, {"frequency_cm-1": 372, "symmetry": "Ag", "relative_intensity": null, "raman_active": true, "kinetic_energy": "O 88%"}, {"frequency_cm-1": 396, "symmetry": "Au (∥ b)", "relative_intensity": 1, "raman_active": false, "kinetic_energy": "O 77%"}, {"frequency_cm-1": 398, "symmetry": "Bu (⊥ b)", "relative_intensity": 10, "raman_active": false, "kinetic_energy": "O 80%"}, {"frequency_cm-1": 411, "symmetry": "Bg", "relative_intensity": null, "raman_active": true, "kinetic_energy": "O 79%, V 21%"}, {"frequency_cm-1": 476, "symmetry": "Ag", "relative_intensity": null, "raman_active": true, "kinetic_energy": "V 54%, O 46%"}, {"frequency_cm-1": 481, "symmetry": "Bg", "relative_intensity": null, "raman_active": true, "kinetic_energy": "V 62%, O 38%"}, {"frequency_cm-1": 493, "symmetry": "Au (∥ b)", "relative_intensity": 12, "raman_active": false, "kinetic_energy": "V 53%, O 43%"}, {"frequency_cm-1": 520, "symmetry": "Ag", "relative_intensity": null, "raman_active": true, "kinetic_energy": "V 76%, O 24%"}, {"frequency_cm-1": 548, "symmetry": "Bu (⊥ b)", "relative_intensity": 6, "raman_active": false, "kinetic_energy": "V 66%, O 33%"}, {"frequency_cm-1": 570, "symmetry": "Bg", "relative_intensity": null, "raman_active": true, "kinetic_energy": "V 75%, O 25%"}, {"frequency_cm-1": 683, "symmetry": "Bu (⊥ b)", "relative_intensity": 78, "raman_active": false, "kinetic_energy": "O 82%, V 18%", "motion": "stretches V–O"}, {"frequency_cm-1": 759, "symmetry": "Bg", "relative_intensity": null, "raman_active": true, "kinetic_energy": "O 75%, V 25%", "motion": "stretches V–O"}, {"frequency_cm-1": 778, "symmetry": "Au (∥ b)", "relative_intensity": 98, "raman_active": false, "kinetic_energy": "O 72%, V 26%", "motion": "stretches V–O"}, {"frequency_cm-1": 815, "symmetry": "Ag", "relative_intensity": null, "raman_active": true, "kinetic_energy": "O 71%, V 29%", "motion": "stretches V–O"}, {"frequency_cm-1": 825, "symmetry": "Bu (⊥ b)", "relative_intensity": 100, "raman_active": false, "kinetic_energy": "O 70%, V 29%", "motion": "stretches V–O"}, {"frequency_cm-1": 840, "symmetry": "Au (∥ b)", "relative_intensity": 35, "raman_active": false, "kinetic_energy": "O 70%, V 29%", "motion": "stretches V–O"}, {"frequency_cm-1": 875, "symmetry": "Bu (⊥ b)", "relative_intensity": 75, "raman_active": false, "kinetic_energy": "O 65%, V 34%", "motion": "stretches V–O"}, {"frequency_cm-1": 876, "symmetry": "Bg", "relative_intensity": null, "raman_active": true, "kinetic_energy": "O 67%, V 33%", "motion": "stretches V–O"}, {"frequency_cm-1": 879, "symmetry": "Ag", "relative_intensity": null, "raman_active": true, "kinetic_energy": "O 66%, V 34%", "motion": "stretches V–O"}, {"frequency_cm-1": 888, "symmetry": "Au (∥ b)", "relative_intensity": 18, "raman_active": false, "kinetic_energy": "O 64%, V 35%", "motion": "stretches V–O"}, {"frequency_cm-1": 890, "symmetry": "Bu (⊥ b)", "relative_intensity": 30, "raman_active": false, "kinetic_energy": "O 64%, V 35%", "motion": "stretches V–O"}, {"frequency_cm-1": 982, "symmetry": "Bg", "relative_intensity": null, "raman_active": true, "kinetic_energy": "O 86%", "motion": "stretches V–O"}, {"frequency_cm-1": 986, "symmetry": "Ag", "relative_intensity": null, "raman_active": true, "kinetic_energy": "O 95%", "motion": "stretches V–O"}, {"frequency_cm-1": 987, "symmetry": "Au (∥ b)", "relative_intensity": 0, "raman_active": false, "kinetic_energy": "O 92%", "motion": "stretches V–O"}, {"frequency_cm-1": 998, "symmetry": "Bu (⊥ b)", "relative_intensity": 4, "raman_active": false, "kinetic_energy": "O 95%", "motion": "stretches V–O"}, {"frequency_cm-1": 1007, "symmetry": "Au (∥ b)", "relative_intensity": 0, "raman_active": false, "kinetic_energy": "O 93%", "motion": "stretches V–O"}, {"frequency_cm-1": 1011, "symmetry": "Ag", "relative_intensity": null, "raman_active": true, "kinetic_energy": "O 84%, V 16%", "motion": "stretches V–O"}, {"frequency_cm-1": 1037, "symmetry": "Bg", "relative_intensity": null, "raman_active": true, "kinetic_energy": "O 74%, V 26%", "motion": "stretches V–O"}]}, "structure": {"cell": {"a": 14.39, "b": 7.134, "c": 10.293, "beta": 125.99}, "sites": [["Sc", "4c", 0.25, 0.25, 0], ["V", "4e", 0, 0.4683, 0.25], ["V", "8f", 0.1172, 0.1023, 0.1774], ["O", "4a", 0, 0, 0], ["O", "8f", 0.0698, 0.3236, 0.1935], ["O", "8f", 0.0976, 0.3986, 0.9019], ["O", "8f", 0.1575, 0.0309, 0.8341], ["O", "8f", 0.2251, 0.1281, 0.1627]], "relaxed_in": "r²SCAN", "starting_structure": "a calculated one from the Alexandria database"}, "ground_state": {"method": "r²SCAN", "program": "dft", "energy_above_hull_meV_per_atom": 0, "magnetic_order": "none"}, "notes_on_the_results": {"notes": ["The second strongest line, at 778 cm⁻¹, is 98% as strong as the strongest, so a small error could make them change places.", "The Born charges, as means over directions and each element's atoms, are 5.50 for Sc, 4.61 for V and −2.15 for O. A line's dipole needn't follow from the mean Born charges, since their principal values run from −6.06 to −0.46 for O."]}, "run_times": {"this_property": ["r²SCAN DFPT Γ-point phonons, permittivity and Born charges with their ground state (26 atoms, 24 k-points, further k-points of its own for the field's response): 57 s on 16 vCPUs (AMD EPYC)."]}}